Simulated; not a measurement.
{"formula": "Ag2WO4", "space_group": "Pnnm", "property": "relaxed structure and ground state", "method": {"name": "r²SCAN+D3", "program": "dft", "in_general": "The crystal is relaxed with density functional theory in a plane-wave PAW code, using r²SCAN+D3, with spin. That is r²SCAN, a meta-GGA functional, with the D3(BJ) correction for dispersion forces. DFT starts from a learned potential's guess (PET-MAD or PET-OMat) where that lies near the starting structure, and from the starting structure too where the guess goes far. A few collinear magnetic orders are tried wherever a moment survives, and the relaxation keeps the starting symmetry unless such an order lowers it. All this is at 0 K, for perfectly ordered crystals, without zero-point energy, spin–orbit coupling or a Hubbard U. D3 adds an attraction between pairs of atoms, whose strength goes by their elements and their numbers of neighbours. It is used with Becke–Johnson damping and without its three-body term. D4 has one, but its pair terms differ too, since they depend on charges and have other fitted numbers. In the binding between layers, chains or molecules, that difference outweighed the triples in about half of 38 crystals that we compared. For some elements the pairs' strength can change abruptly with the number of neighbours, which put steps of up to 75 meV per atom in the energies of their measured crystals as we scaled the cells. Such steps turned up with Cr, Mn, Fe, Co, Ni, Ge, Mo, Tc, Ru, Pd, In, Sn, W, Re, Tl and Pb, though seldom with some of them."}, "notes": ["The dispersion term of r²SCAN+D3 can change abruptly with an atom's number of neighbours. As we scaled measured crystals' cells, this put steps of up to 8 meV per atom in the energies of some with W. We didn't check this crystal or its elements' references for such a step. One could make its cell and energy wrong."], "structure": {"cell": {"a": 6.193, "b": 10.088, "c": 11.834}, "sites": [["Ag", "2a", 0, 0, 0], ["Ag", "2c", 0, 0.5, 0], ["Ag", "4e", 0, 0, 0.2771], ["Ag", "8h", 0.0127, 0.245, 0.1458], ["W", "4f", 0, 0.5, 0.3535], ["W", "4g", 0.4846, 0.7247, 0], ["O", "4g", 0.3007, 0.3931, 0], ["O", "4g", 0.3387, 0.9166, 0], ["O", "8h", 0.1631, 0.6551, 0.3874], ["O", "8h", 0.1847, 0.175, 0.3841], ["O", "8h", 0.1851, 0.4229, 0.259]], "relaxed_in": "r²SCAN+D3", "starting_structure": "a calculated one from the Materials Project", "before_relaxation": {"space_group": "Pnn2", "cell": {"a": 5.95, "b": 11.164, "c": 12.305}, "sites": [["Ag", "2a", 0, 0, 0], ["Ag", "2a", 0, 0, 0.3267], ["Ag", "2a", 0, 0, 0.6621], ["Ag", "2b", 0, 0.5, 0.3111], ["Ag", "4c", 0.0132, 0.2458, 0.1433], ["Ag", "4c", 0.0204, 0.2378, 0.4981], ["W", "2b", 0, 0.5, 0.6748], ["W", "2b", 0, 0.5, 0.964], ["W", "4c", 0.0359, 0.2494, 0.8216], ["O", "4c", 0.1276, 0.8109, 0.9366], ["O", "4c", 0.1354, 0.8114, 0.7086], ["O", "4c", 0.1497, 0.5872, 0.8205], ["O", "4c", 0.1858, 0.5795, 0.5821], ["O", "4c", 0.1921, 0.5751, 0.0567], ["O", "4c", 0.1985, 0.3666, 0.709], ["O", "4c", 0.2005, 0.3657, 0.9319], ["O", "4c", 0.2111, 0.6539, 0.3179]]}}, "values": {"volume_Å3_per_atom": 13.2, "density_g_per_cm3": 8.33, "formation_energy_eV_per_atom": -1.403, "band_gap_eV": 1.66, "least_direct_gap_eV": 1.69, "magnetic_order": "none"}, "notes_on_the_results": {"notes": ["Relaxed Ag₂WO₄: space group Pnnm, 56 atoms in the primitive cell, 13.20 Å³ per atom, 8.33 g/cm³", "The crystal began in space group Pnn2 with 56 atoms in the primitive cell, and ended within 0.03 Å of this higher symmetry.", "Neighbours: Ag1 and Ag2 have 6 O (2 at 2.15 to 2.26 and 4 at 2.93 to 2.97 Å, the nearest two 180° apart) and 4 Ag at 3.02 to 3.10 Å [more O from 3.36 Å]. Ag3 has 4 O (2 at 2.14 and 2 at 2.45 Å, the nearest two 157° apart) and 2 Ag at 2.92 Å [AgO₄, with angles of 87, 105, 118 and 157°]. Ag4 has 6 O (3 at 2.21 to 2.48 and 3 at 2.87 to 3.10 Å) and 3 Ag (1 at 2.92, 1 at 3.02 and 1 at 3.10 Å) [2 more O at 3.22 Å]. W1 has 6 O (2 at 1.78, 2 at 1.91 and 2 at 2.17 Å) [WO₆ octahedron, uneven bonds, angles 74 to 102°]. W2 has 6 O (3 at 1.78 to 1.80 and 3 at 2.11 to 2.14 Å) [WO₆ octahedron, uneven bonds, angles 73 to 104°]. O1 has 1 W at 1.78 Å and 3 Ag (1 at 2.15 and 2 at 2.90 Å). O2 has 3 W (1 at 2.14 and 2 at 2.17 Å) and 1 Ag at 2.26 Å. O3 has 2 W at 1.91 and 2.11 Å and 2 Ag at 2.24 and 2.93 Å. O4 has 1 W at 1.80 Å and 3 Ag (1 at 2.21, 1 at 2.45 and 1 at 2.97 Å). O5 has 1 W at 1.78 Å and 3 Ag (1 at 2.14, 1 at 2.48 and 1 at 2.87 Å). The shortest W–W distance is 3.28 Å and Ag–W 3.46 Å.", "DFT ends in this structure both from the starting structure and from a learned potential's guess.", "Formation energy: −1.403 eV per atom, from fcc Ag (space group Fm-3m), bcc W (space group Im-3m) and O₂ molecules.", "Magnetism: no moments survive from a start with parallel spins.", "Band gap (r²SCAN+D3): 1.66 eV, indirect, from Γ to the zone-boundary point k = (0, 0.5, 0). The least direct gap is 1.69 eV, at a point near k = (0, 0.37, 0). Here k is in the reciprocal axes of the conventional cell."]}, "run_times": {"this_calculation": ["The learned potential PET-MAD, first guess at the structure, which DFT may not use (56 atoms): 23 s on 4 vCPUs (Intel Xeon).", "r²SCAN+D3 single point, 2 runs (56 atoms, 12 k-points, spin-polarised): 34 to 63 s each on 16 vCPUs.", "r²SCAN+D3 relaxation, 4 runs (56 atoms): from 15 s (8 k-points, 2 steps) to 44 s (12 k-points, 9 steps) on 16 vCPUs (AMD EPYC), summing to 2.3 min.", "r²SCAN+D3 single point with band energies, 3 runs (56 atoms, 12 k-points): from 20 s (bands at 10 k-points) to 98 s (bands at 40 k-points) on 16 vCPUs, summing to 2.8 min.", "s-dftd3, D3 dispersion energies at several volumes (56 atoms): 2 s on 4 vCPUs (Intel Xeon).", "Together these used 1.8 vCPU-hours."]}}